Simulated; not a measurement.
{"formula": "Sc4Bi2O", "space_group": "I4/mmm", "property": "surface energy and work function", "of": {"face": "(1 0 3)", "termination": "half a plane of Sc, with half a plane of Sc at 0.15 Å, half a plane of Sc at 0.30 Å and Bi at 1.54 Å beneath it as cut"}, "method": {"name": "r²SCAN on a slab", "program": "dft"}, "notes": ["The cut isn't flat, but goes round some atoms.", "The slab is bare and stoichiometric. A learned potential (PET-OMat) chose its cut and starting positions, from which r²SCAN relaxed it.", "The values leave out spin–orbit coupling."], "caution": "Some of these results are doubtful; see the notes after them.", "values": {"surface_energy_J_per_m2": null, "work_function_eV": null}, "structure": {"cell": {"a": 4.22, "c": 16.584}, "sites": [["Sc", "4c", 0, 0.5, 0], ["Sc", "4e", 0, 0, 0.1813], ["Bi", "4e", 0, 0, 0.3619], ["O", "2a", 0, 0, 0]], "relaxed_in": "r²SCAN", "starting_structure": "a calculated one from the Alexandria database", "slab": {"atoms": 56, "thickness_A": 13.4, "surface_cell": {"a": 8.44, "b": 10.64, "gamma": 101.4}}}, "ground_state": {"method": "r²SCAN", "program": "dft", "energy_above_hull_meV_per_atom": 104, "magnetic_order": "none"}, "notes_on_the_results": {"notes": ["More than 3.5 Å below the face, neighbouring atoms move 0.8 Å against each other as the slab relaxes, so it may no longer be a piece of this crystal. So its figures are unreliable, and none is given as a value.", "The cut breaks 20.4 Sc–Bi (3.00 to 3.11 Å), 20.4 Sc–Sc (2.98 to 3.75 Å) and 4.5 Sc–O (2.11 to 3.01 Å) bonds per nm², for the two new faces together."], "on_the_method": {"known_error": "None applies, since it gives no value."}}, "run_times": {"this_property": ["The learned potential PET-OMat, first guess at the structure, which DFT may not use (7 atoms): 9 s on 4 vCPUs (AMD EPYC).", "The learned potential PET-OMat, screening and relaxations of candidate slabs, 3 runs (at most 112 atoms): from 64 s (1 face) to 6.5 min (13 faces) on 16 vCPUs (AMD EPYC), summing to 9.1 min.", "r²SCAN relaxation in a fixed cell (14 atoms, 81 k-points, cell with vacuum, 9 steps): 32 s on 4 vCPUs (Intel Xeon 6975P-C).", "r²SCAN relaxation in a fixed cell, 4 runs (cell with vacuum): from 2.1 min (56 atoms, 27 k-points, 7 steps) to 4.5 min (56 atoms, 18 k-points, 8 steps) on 16 vCPUs, summing to 15 min.", "r²SCAN single point, 4 runs: from 21 s (14 atoms, 169 k-points, cell with vacuum) to 3.2 min (7 atoms, 1,456 k-points) on 4 vCPUs, summing to 8.2 min.", "r²SCAN single point, 6 runs: from 69 s (14 atoms, 840 k-points) to 5.8 min (56 atoms, 42 k-points, cell with vacuum) on 16 vCPUs, summing to 16 min.", "Together these used 11 vCPU-hours.", "These runs were for 5 cuts of its faces together."]}}